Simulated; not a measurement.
{"formula": "RaNp2F11", "space_group": "Ibam", "property": "relaxed structure and formation energy", "method": {"name": "r²SCAN+U (U = 1 eV on Np)", "program": "dft", "known_error": "On 18 oxides and halides of Np and Pu in our tests, each left out of the fit of its elements' energies, it missed measured formation enthalpies by 0.04 eV per atom on average, but, partly against estimated enthalpies, it put some halides 0.05 to 0.27 too low."}, "notes": ["DFT took every step of the relaxation. No distortion of lower symmetry was looked for, except any that an order of spins or orbitals brings, so the crystal may be unstable against one.", "The values with spin–orbit coupling rest on a further run, with no atom moved and the spins started along c. All the others leave it out.", "The hull is built from a list of measured and predicted phases of these elements, in the same method. Most of those were relaxed by a learned potential and then loosely by DFT, which in a few left the potential's cell as it was.", "The energies of the metals with a U, and of O₂, F₂ and Cl₂, each have a shift that is fitted to measured formation enthalpies.", "In our tests on halides, partly against estimated enthalpies, the method favoured trivalent Np too much, by up to 0.25 eV per atom, which bears on the energy above the hull.", "The states at the Fermi level are averaged over about 0.1 eV.", "A label such as F1 counts that element's sites, in the structure's order.", "The formation energy is relative to bcc Ra, Np's fitted energy and F₂'s fitted energy.", "Our list of phases has no other structure of this formula, so none was compared.", "Nearly all the compounds of Ra from which the hull is built are copies of like elements' compounds, so a missing competing phase is likelier than usual.", "The moments on neptunium are the spins alone, without the orbital moment, which opposes the spin and is usually as large or larger. The real moments on neptunium, and their order, may be quite different, or they may vanish.", "Radium and neptunium have no stable isotopes, so this crystal is radioactive.", "The formation energy isn't corrected for spin–orbit coupling.", "r²SCAN+U can choose the wrong magnetic order, or give one to a crystal that really has none."], "caution": "Some of these results are doubtful; see the notes after them.", "values": {"formation_energy_eV_per_atom": -3.798, "energy_above_hull_meV_per_atom": 0, "band_gap_eV": 0.0, "states_at_fermi_level_per_eV_per_atom": 0.75, "unenhanced_sommerfeld_coefficient_mJ_per_K2_per_mol_of_atoms": 1.76, "density_g_per_cm3": 5.25, "volume_Å3_per_atom": 20.56, "magnetic_order": "ferromagnetic", "kind_of_order_is_decided_in_this_method": false, "net_moment_μB_per_formula_unit": 5.0, "band_gap_with_spin_orbit_eV": 0.0, "states_at_fermi_level_with_spin_orbit_per_eV_per_atom": 0.75, "dimensions_of_bonding": 3, "is_polar": false, "nearest_neighbours_Å": {"Np–F": 2.11, "Ra–F": 2.75}, "neighbours": {"Ra": "8 F (4 at 2.75 and 4 at 2.76 Å) [RaF₈ square antiprism]", "Np": "7 F at 2.11 to 2.39 Å", "F1": "2 Np at 2.27 Å (180° apart)", "F2": "2 Np at 2.19 and 2.39 Å (159° apart)", "F3": "1 Np at 2.11 Å and 1 Ra at 2.75 Å", "F4": "1 Np at 2.11 Å and 1 Ra at 2.76 Å"}, "lowest_mixture_of_other_formulas": [{"formula": "NpF4", "space_group": "C2/c", "share_of_atoms": 0.536, "formation_energy_eV_per_atom": -3.96, "structure_is_from": "OQMD"}, {"formula": "NpF6", "space_group": "Pnma", "share_of_atoms": 0.25, "formation_energy_eV_per_atom": -3.188, "structure_is_from": "the Materials Project"}, {"formula": "RaF2", "space_group": "Fm-3m", "share_of_atoms": 0.214, "formation_energy_eV_per_atom": -4.086}], "energy_above_that_mixture_meV_per_atom": -4}, "structure": {"cell": {"a": 8.466, "b": 10.783, "c": 12.611}, "sites": [["Ra", "4a", 0, 0, 0.25], ["Np", "8j", 0.1422, 0.321, 0], ["F", "4d", 0.5, 0, 0], ["F", "8j", 0.1355, 0.7164, 0], ["F", "16k", 0.0901, 0.197, 0.125], ["F", "16k", 0.2423, 0.0748, 0.3815]], "relaxed_in": "r²SCAN+U (U = 1 eV on Np)", "before_relaxation": {"source": "a guess, made by putting other elements into another crystal's structure, with its cell estimated from like compounds, by learned potentials and a fit to DFT's volumes", "space_group": "Ibam", "cell": {"a": 8.846, "b": 10.576, "c": 12.279}, "sites": [["Ra", "4a", 0, 0, 0.25], ["Np", "8j", 0.1438, 0.3195, 0], ["F", "4d", 0.5, 0, 0], ["F", "8j", 0.1276, 0.7216, 0], ["F", "16k", 0.1011, 0.1895, 0.1284], ["F", "16k", 0.2415, 0.0758, 0.3762]]}}, "notes_on_the_results": {"notes": ["Through its 8 F, Ra shares corners with 8 Np. Through its 7 F, Np shares corners with 4 Ra and 3 Np.", "The relaxed crystal is itself among the listed phases, one built by analogy with a form of BaNp₂F₁₁.", "The magnetic order is undecided, since the lowest states are too close to rank with confidence.", "Occupations of the f shells' natural orbitals, out of 1 for each spin, with U = 1 eV on Np: Np, majority 0.99 × 2, 0.57, 0.17, 0.16, 0.09, 0.03 and minority 0.13, 0.12, 0.08, 0.06, 0.05, 0.04, 0.02. These 5f orbitals are found without spin–orbit coupling, which would mix them, so the real states are combinations of them.", "The electrons with a U may settle in several states, and this is the lowest that a search found in this cell.", "Any gap is under 0.05 eV. Its Fermi level lies less than 0.1 eV above a gap of about 0.7 eV, with 2 electrons between them for every 28 atoms, and less than 0.1 eV below a gap of about 1.7 eV, with 2 holes between them for every 28 atoms.", "The crystal comes out as a metal with its U, which suits insulators: a U favours moments, and an order of charges or orbitals that would open a gap can be missed."]}, "run_times": {"relaxation_and_ground_state": ["r²SCAN+U single point, 14 runs (spin-polarised): from 38 s (28 atoms, 45 k-points, light settings) to 13 min (56 atoms, 72 k-points) on 16 vCPUs, summing to 60 min.", "r²SCAN+U single point, 3 runs (28 atoms, light settings): from 54 s (16 k-points, spin-polarised) to 1.9 min (45 k-points) on 4 vCPUs (Intel Xeon), summing to 3.9 min.", "r²SCAN+U single point (56 atoms, 24 k-points, spin-polarised, light settings): 19 min on 32 vCPUs (Intel Xeon).", "r²SCAN+U search for the lowest filling of the orbitals, 2 runs (28 atoms, 2×2×2 k-mesh, spin-polarised, light settings): 67 s to 14 min each on 4 vCPUs (Intel Xeon).", "r²SCAN+U relaxation (28 atoms, 72 k-points, spin-polarised, 9 steps): 11 min on 16 vCPUs (Intel Xeon).", "r²SCAN+U single point with band energies, 2 runs (28 atoms, 144 k-points, spin-polarised): 4.0 min (bands at 24 k-points) and 5.5 min (bands at 76 k-points) on 16 vCPUs (Intel Xeon).", "r²SCAN+U single point with density of states (28 atoms, 45 k-points, 360-point k-mesh for the density of states, spin-polarised): 1.8 min on 16 vCPUs (Intel Xeon).", "r²SCAN+U+SOC single point with density of states (28 atoms, 45 k-points, 360-point k-mesh for the density of states): 24 min on 32 vCPUs (Intel Xeon).", "Together these used 46 vCPU-hours."]}}